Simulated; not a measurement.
{"formula": "LaPd2PtSi", "space_group": "P4mm", "property": "orbital make-up of the electronic states", "method": {"name": "r²SCAN, with Löwdin's projections of the states", "program": "our DFT code", "known_error": "In our tests on 61 crystals, our DFT code and VASP agreed within 0.05 eV on a centre and 1 point on a share nine times in ten, but another choice of orbitals often changes a share by 10 to 60% of itself, and typically moves a centre by 0.1 eV, or by 0.3 for an early metal's d and 0.7 for a metal's p."}, "notes": ["Our DFT code projects the states on free atoms' orbitals, made orthogonal by Löwdin's method, and our own script averages over energy, so counts and shares are approximate.", "A shell's centre is the mean energy of the middle 80% of its filled states, over all its element's atoms, and its marks are the means around their 10% and 90% points. Its count includes its share of the bonds, so a formally empty shell has one too.", "Energies are from the Fermi level, and states are counted down to −12 eV, or −17 for La 5d and Si 3p. A shell may have gaps between its marks, so its centre is a mean and needn't be a level. Weight in a distant band can pull a mark far out, and the centre too.", "Densities of states are of both spins, and are converged to about 5%, except beside narrow peaks and in dips. Those at the Fermi level are averaged over about 0.1 eV, so beside a steep edge they take in its tail.", "The rest of the states lies in shells that aren't named, such as most elements' outer s, or in no orbital, as between the atoms. Most metals' empty p shells aren't projected on, so their neighbours' counts and shares take in part of that weight.", "The d shell of La is wide enough to take in part of the neighbours' states, so its weight in the filled states and at the Fermi level can be too high.", "The f shell of La is empty in the free atom, so its count is mixed in from other states, and its weight in the filled states and at the Fermi level depends much on the projection.", "These states are calculated without spin–orbit coupling, which would split Pt 5d."], "structure": {"cell": {"a": 4.18, "c": 5.397}, "sites": [["La", "1a", 0, 0, 0], ["Pd", "2c", 0.5, 0, 0.4922], ["Pt", "1b", 0.5, 0.5, 0.1414], ["Si", "1b", 0.5, 0.5, 0.7086]], "relaxed_in": "r²SCAN", "starting_structure": "a calculated one, made by putting other elements into a structure from the Materials Project or the Crystallography Open Database and relaxing it with the learned potential PET-OMat"}, "values": {"filled_shells": {"La 5d": {"electrons_per_atom": 2.0, "centre_eV": -3.28, "lower_mark_eV": -6.4, "upper_mark_eV": -0.5}, "La 4f": {"electrons_per_atom": 0.2, "centre_eV": -2.57, "lower_mark_eV": -4.9, "upper_mark_eV": -0.4}, "Pd 4d": {"electrons_per_atom": 9.3, "centre_eV": -3.48, "lower_mark_eV": -5.3, "upper_mark_eV": -2.1}, "Pt 5d": {"electrons_per_atom": 9.0, "centre_eV": -3.81, "lower_mark_eV": -5.3, "upper_mark_eV": -2.2}, "Si 3p": {"electrons_per_atom": 2.7, "centre_eV": -3.96, "lower_mark_eV": -6.2, "upper_mark_eV": -0.7}}, "states_at_the_fermi_level_per_eV_per_atom": 0.53, "mean_states_per_eV_per_atom_in_ranges_from_the_fermi_level": {"−1.5 to 0 eV": 0.36, "−0.3 to 0 eV": 0.55, "0 to 0.3 eV": 0.59, "0 to 1.5 eV": 0.57}, "shares_at_the_fermi_level_percent": {"Pd 4d": 23, "La 5d": 23, "Si 3p": 20, "Pt 5d": 9, "La 4f": 3, "the rest": 22}, "states_at_the_fermi_level_per_eV_per_atom_of_its_element": {"La 5d": 0.6, "La 4f": 0.088, "Pd 4d": 0.31, "Pt 5d": 0.23, "Si 3p": 0.53}}, "ground_state": {"method": "r²SCAN", "program": "our DFT code", "energy_above_hull_meV_per_atom": 0, "magnetic_order": "none"}, "notes_on_the_results": {"notes": ["Within 1.5 eV of the Fermi level the density of states, per eV and atom and averaged over about 0.1 eV, is highest (0.65) at +1.05 eV. Within 1.5 eV of the Fermi level it is lowest (0.16) at −0.60 eV."]}, "run_times": {"this_property": ["Our DFT code, r²SCAN single point with density of states (5 atoms, 567 k-points, 3,072-point k-mesh for the density of states): 41 s on 4 vCPUs (AMD EPYC)."]}}